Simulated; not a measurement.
{"material": "amorphous H₃₈Si₃₄N₂₈ at 1.779 g/cm³", "family": "covalent amorphous films", "design": {"base": "Si", "second": "H", "second_percent": 38, "third": "N", "third_percent": 28, "fourth": null, "fourth_percent": 0, "packing": 73}, "nominal_atomic_percent": {"H": 38.0, "N": 28.0, "Si": 34.0}, "method": "One cell of this glass, which learned potentials quenched from the melt and DFT then relaxed. One cell's values scatter about the glass's. Springs hindered gas molecules from forming while it was hot, and where there is Si they also hinder any O from bonding to C or H. The density is an input. So fast a quench leaves far more dangling bonds than a real film has, and the composition may really crystallise or unmix. VASP then calculated the cells in r²SCAN+rVV10 at one k-point, without spin. A learned potential proposes how the ions follow a strain or a field, and directions in which it slides are pinned. That can leave one cell's modulus a fifth too high. The moduli are Voigt's averages, an upper bound. Neighbours are counted within 0.4 Å of the sum of their covalent radii but not across four-membered rings, and their means are over the atoms other than hydrogen. The mean bond length averages each kind of bond's median, and leaves out bonds to hydrogen. The formation energy is from the elements' crystals and molecules, with no correction. The electrons' responses are plain r²SCAN's. The spectrum is of independent electrons on a finer mesh, with the empty bands raised by HSE06's shift. The index is at 633 nm, from ε∞ in a finite field, with that spectrum's dispersion.", "check_against_measurements": {"summary": "Against measurements on deposited films, at their measured densities, this method's mean error, and its root-mean-square error in a change, were: Young's modulus 15% high and 31% (9 cases, and 4 with no value); index 31% high and 76% (10 cases, and 7 with no value); dielectric constant κ 4% low and 23% (13 cases, and 1 with no value). Over amorphous materials of all sorts, they were 1% high and 2% for 50 bond lengths, and 1% high and 13% for 53 coordination numbers. The index did no better than predicting no change. No formation energy or thermal conductivity was compared.", "properties": {"Young's modulus": {"bar": "missed, with an error in a change of 31%, against a bar of 22% and 143% for predicting no change", "least_change_taken_as_resolved": "37%"}, "dielectric constant κ": {"bar": "missed, with an error in a change of 23%, against a bar of 15% and 40% for predicting no change", "least_change_taken_as_resolved": "27%"}, "mean bond length": {"bar": "missed, with an error in a change of 2.7% among films, against a bar of 2% and 22% for predicting no change", "least_change_taken_as_resolved": "4%"}, "mean coordination number": {"bar": "missed, with an error in a change of 13% (15% among films), against a bar of 10% and 69% for predicting no change", "least_change_taken_as_resolved": "17%"}}, "failed": {"refractive index": "an error in a change of 76%, against a bar of 3.5% and 18% for predicting no change"}}, "atoms_in_the_cell": {"H": 52, "N": 38, "Si": 46}, "density_g_per_cm3": 1.779, "youngs_modulus_gpa": 56.559, "mean_coordination": 3.512, "mean_bond_length_angstrom": 1.772, "formation_energy_ev_per_atom": -0.534, "pressure_gpa": -1.38, "static_dielectric_constant": 5.117, "refractive_index": 1.866, "bulk_modulus_gpa": 34.636, "shear_modulus_gpa": 23.032, "electronic_dielectric_constant": 3.266, "hse06_gap_between_levels_at_gamma_ev": 2.145, "failures": [], "structure_from_the_learned_potential": {"cubic_cell_side_angstrom": 12.054, "positions_angstrom": {"H": [[7.573, 10.63, 0.306], [4.686, 1.412, 0.885], [11.972, 3.35, 3.909], [2.118, 1.582, 10.266], [6.063, 3.885, 11.294], [0.069, 8.773, 5.418], [5.943, 0.08, 6.385], [1.611, 3.661, 5.339], [3.769, 10.999, 11.286], [0.315, 5.755, 9.264], [4.099, 4.457, 5.486], [3.92, 5.695, 7.936], [1.692, 3.17, 8.506], [8.608, 11.677, 5.156], [12.05, 5.428, 5.805], [9.418, 11.451, 1.606], [9.893, 3.998, 2.908], [8.508, 2.751, 5.508], [6.122, 2.287, 5.387], [10.716, 0.865, 8.942], [5.584, 12.033, 11.271], [0.895, 0.321, 6.052], [6.207, 5.248, 8.1], [7.944, 6.707, 9.566], [1.551, 6.68, 10.883], [11.336, 3.637, 9.601], [11.843, 3.574, 1.551], [0.794, 9.398, 7.44], [2.153, 7.74, 6.581], [3.952, 10.753, 4.179], [4.341, 2.145, 3.121], [7.468, 0.729, 4.011], [10.974, 10.275, 11.652], [1.828, 7.493, 8.529], [3.282, 0.213, 8.449], [8.112, 4.105, 8.695], [1.718, 12.01, 2.966], [9.326, 2.334, 9.645], [9.44, 7.201, 6.909], [2.114, 5.34, 6.99], [3.77, 9.522, 1.858], [4.716, 1.704, 7.764], [0.35, 11.302, 8.694], [11.065, 1.401, 5.041], [0.461, 10.237, 1.889], [10.007, 0.759, 11.407], [5.433, 9.097, 3.272], [2.623, 8.918, 4.524], [3.201, 10.592, 6.759], [1.933, 2.677, 1.087], [11.61, 0.422, 1.887], [8.272, 9.443, 2.257]], "N": [[9.299, 6.633, 4.264], [7.882, 0.083, 9.864], [9.987, 10.384, 9.262], [9.516, 6.805, 1.41], [4.461, 7.099, 5.345], [10.839, 5.421, 11.417], [3.868, 4.339, 0.291], [6.895, 4.597, 4.495], [1.442, 4.059, 10.967], [5.013, 6.023, 10.325], [7.494, 1.897, 11.551], [2.113, 5.259, 1.71], [11.753, 5.847, 2.985], [7.42, 9.244, 9.732], [10.595, 11.469, 6.765], [8.239, 4.662, 0.286], [9.556, 9.288, 5.337], [7.234, 7.288, 5.449], [7.113, 6.012, 2.5], [1.773, 7.887, 2.357], [4.245, 7.095, 0.87], [5.594, 7.784, 7.94], [0.201, 8.761, 9.975], [4.568, 5.122, 3.004], [7.055, 7.298, 11.927], [2.698, 9.837, 9.217], [11.093, 8.478, 3.065], [5.305, 10.546, 8.4], [2.25, 6.116, 4.47], [2.338, 8.923, 11.887], [9.682, 8.087, 10.953], [11.906, 7.843, 0.45], [4.017, 3.333, 9.754], [11.587, 11.03, 4.199], [7.912, 10.634, 7.402], [4.876, 8.705, 10.612], [6.372, 3.213, 1.851], [5.77, 9.643, 5.767]], "Si": [[0.315, 11.576, 2.774], [8.092, 10.795, 1.679], [3.59, 10.861, 8.159], [1.416, 5.067, 5.727], [9.822, 4.037, 11.84], [10.976, 11.554, 8.445], [6.249, 10.809, 6.948], [8.932, 7.705, 5.62], [6.641, 11.993, 3.065], [7.145, 3.323, 5.655], [5.088, 6.28, 8.605], [1.364, 6.257, 2.842], [5.795, 9.076, 9.175], [5.389, 1.724, 2.152], [2.824, 7.698, 5.293], [8.043, 7.838, 10.523], [7.638, 6.154, 4.175], [5.366, 10.283, 4.161], [10.718, 9.411, 10.473], [10.337, 6.912, 2.943], [6.453, 0.873, 10.488], [11.094, 9.384, 4.538], [6.221, 4.581, 2.899], [4.659, 4.435, 10.87], [2.147, 4.005, 0.488], [2.293, 2.985, 9.842], [8.9, 1.324, 10.623], [7.915, 6.262, 1.027], [3.425, 9.67, 10.773], [10.477, 7.008, 12.045], [0.264, 8.618, 1.895], [12.02, 4.753, 10.285], [6.879, 3.747, 7.946], [8.279, 10.628, 9.12], [3.094, 8.363, 1.279], [5.294, 2.334, 8.97], [1.033, 7.996, 11.264], [5.332, 7.312, 11.539], [9.115, 10.763, 6.176], [11.576, 0.112, 5.543], [4.05, 5.598, 4.556], [11.36, 4.136, 2.827], [1.343, 8.882, 8.696], [3.819, 5.54, 1.504], [5.796, 7.941, 6.132], [7.159, 3.329, 0.326]]}}, "structure_relaxed_by_dft": {"cubic_cell_side_angstrom": 12.054, "positions_angstrom": {"H": [[6.191, 9.836, 0.771], [4.745, 1.412, 0.941], [10.874, 3.891, 4.554], [2.22, 1.555, 10.185], [6.226, 3.867, 11.271], [0.174, 9.061, 5.406], [6.012, 0.07, 6.382], [1.207, 3.929, 5.204], [3.847, 10.928, 11.057], [0.281, 5.651, 9.262], [4.151, 4.444, 5.474], [3.391, 6.65, 8.527], [1.82, 3.221, 8.476], [8.647, 11.705, 5.212], [0.119, 6.019, 5.923], [8.346, 10.82, 0.301], [10.149, 4.03, 2.279], [8.56, 2.731, 5.067], [6.238, 2.245, 5.155], [10.612, 0.88, 8.996], [5.641, 11.979, 11.325], [1.112, 11.841, 6.109], [5.156, 5.175, 7.774], [8.096, 6.623, 9.498], [1.544, 6.668, 10.758], [11.436, 3.498, 9.752], [0.344, 3.27, 2.76], [0.698, 9.606, 7.487], [2.247, 7.827, 6.49], [4.096, 10.803, 4.233], [4.463, 2.154, 3.206], [7.897, 0.488, 3.657], [10.938, 10.238, 11.744], [1.472, 7.472, 8.267], [3.292, 0.052, 8.349], [7.948, 4.264, 8.565], [0.293, 0.436, 2.036], [9.458, 2.265, 9.884], [9.543, 7.175, 6.903], [2.219, 5.3, 6.928], [3.917, 9.538, 1.775], [4.731, 1.538, 7.896], [0.393, 11.463, 8.823], [11.633, 1.458, 5.305], [10.267, 11.208, 1.788], [10.004, 0.609, 11.62], [5.514, 9.093, 3.291], [2.801, 8.996, 4.438], [3.348, 10.406, 6.654], [2.035, 2.65, 1.065], [10.32, 1.195, 3.048], [8.091, 9.3, 2.16]], "N": [[9.395, 6.65, 4.239], [7.937, 12.051, 9.984], [10.069, 10.364, 9.304], [9.628, 6.791, 1.419], [4.564, 7.112, 5.32], [10.987, 5.34, 11.526], [4.02, 4.322, 0.287], [6.94, 4.628, 4.517], [1.6, 4.043, 10.95], [5.166, 5.968, 10.303], [7.519, 1.848, 11.612], [2.21, 5.24, 1.669], [11.858, 5.862, 3.013], [7.541, 9.159, 9.704], [10.691, 11.479, 6.823], [8.352, 4.618, 0.325], [9.622, 9.299, 5.366], [7.344, 7.289, 5.434], [7.209, 6.002, 2.491], [1.917, 7.877, 2.308], [4.39, 7.081, 0.851], [5.713, 7.738, 7.909], [0.295, 8.85, 10.037], [4.647, 5.133, 2.998], [7.187, 7.217, 11.873], [2.801, 9.612, 9.085], [11.203, 8.514, 3.078], [5.39, 10.488, 8.385], [2.355, 6.181, 4.432], [2.508, 8.804, 11.803], [9.812, 7.996, 10.938], [12.036, 7.825, 0.503], [4.157, 3.287, 9.758], [11.385, 11.17, 4.19], [8.011, 10.658, 7.45], [4.997, 8.622, 10.537], [6.45, 3.209, 1.87], [5.915, 9.631, 5.772]], "Si": [[11.104, 12.024, 2.691], [7.43, 10.38, 1.375], [3.667, 10.708, 8.073], [1.393, 5.307, 5.704], [9.969, 3.985, 12.014], [11.006, 11.594, 8.51], [6.358, 10.811, 6.964], [9.036, 7.703, 5.616], [6.736, 11.934, 2.971], [7.26, 3.244, 5.604], [4.842, 6.36, 8.591], [1.446, 6.308, 2.744], [5.921, 9.002, 9.116], [5.47, 1.735, 2.197], [2.951, 7.759, 5.201], [8.185, 7.738, 10.47], [7.733, 6.148, 4.17], [5.488, 10.276, 4.191], [10.79, 9.397, 10.542], [10.477, 6.979, 2.94], [6.48, 0.837, 10.507], [11.136, 9.482, 4.481], [6.298, 4.589, 2.919], [4.795, 4.403, 10.845], [2.296, 3.977, 0.477], [2.438, 2.971, 9.802], [8.947, 1.208, 10.776], [8.037, 6.244, 1.028], [3.523, 9.545, 10.66], [10.644, 6.983, 0.04], [0.413, 9.026, 1.87], [0.066, 4.674, 10.351], [7.445, 3.007, 7.907], [8.361, 10.593, 9.168], [3.201, 8.356, 1.265], [5.473, 2.32, 8.914], [1.103, 7.977, 11.291], [5.45, 7.247, 11.5], [9.214, 10.789, 6.208], [11.783, 0.014, 5.613], [4.136, 5.596, 4.56], [11.33, 4.201, 3.182], [1.279, 8.89, 8.635], [3.92, 5.548, 1.485], [5.909, 7.911, 6.143], [7.26, 3.302, 0.359]]}}, "run_times": ["melt and quenches on learned NEPs in LAMMPS, and an anneal on PET-MAD-S 1.6, 6 runs (136 to 137 atoms): 5,673 to 8,978 s each on 4 vCPUs (AMD EPYC).", "r²SCAN+rVV10 relaxation in VASP, 6 runs (136 to 137 atoms): 681 to 2,514 s each on 16 vCPUs (AMD EPYC, Intel Xeon).", "r²SCAN response to a field in VASP, 4 runs (136 to 137 atoms): 801 to 1,603 s each on 16 vCPUs (AMD EPYC, Intel Xeon).", "r²SCAN response to a field in VASP (again, by damped steps, as the Born charges had missed their sum rule), 3 runs (136 to 137 atoms): 1,883 to 2,993 s each on 16 vCPUs (AMD EPYC).", "r²SCAN+rVV10 force constants in VASP, 4 runs (136 to 137 atoms): 667 to 1,133 s each on 16 vCPUs (AMD EPYC).", "r²SCAN+rVV10 elastic constants in VASP, 6 runs (136 to 137 atoms): 1,201 to 2,112 s each on 16 vCPUs (AMD EPYC, Intel Xeon).", "HSE06 levels in VASP, 4 runs (136 to 137 atoms): 94 to 193 s each on 16 vCPUs (AMD EPYC).", "r²SCAN optical spectrum in VASP, 4 runs (136 to 137 atoms): 443 to 972 s each on 16 vCPUs (AMD EPYC, Intel Xeon)."]}